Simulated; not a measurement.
{"formula": "CaZn(SO4)2", "space_group": "C2/m", "property": "large polarons", "method": {"name": "r²SCAN, by Fröhlich's model and Feynman's solution of it, from the band masses, the Born charges and the vibrations at Γ", "program": "dft", "known_error": "In our tests on six simple semiconductors and halides, the electrons' coupling lay within 20% of the value that follows from measurements in five (listed by Devreese, arXiv:cond-mat/0004497) and was half of it in CuCl (whose measured phonon we took from memory), and holes, edges of d or f bands and compounds of Pb, Bi or Po weren't tested."}, "notes": ["The remaining notes are on the crystal's structure and ground state.", "The gap in r²SCAN is typically 20 to 30% too narrow, by our tests."], "caution": "Some of these results are doubtful; see the notes after them.", "structure": {"cell": {"a": 7.987, "b": 5.249, "c": 7.062, "beta": 92.79}, "sites": [["Ca", "2a", 0, 0, 0], ["Zn", "2c", 0, 0, 0.5], ["S", "4i", 0.3626, 0, 0.7288], ["O", "4i", 0.2468, 0, 0.5628], ["O", "4i", 0.2806, 0, 0.9106], ["O", "8j", 0.0287, 0.2682, 0.276]], "relaxed_in": "r²SCAN", "starting_structure": "a calculated one, made by putting other elements into a structure from the Materials Project or the Crystallography Open Database and relaxing it with the learned potential PET-OMat"}, "values": {"electron_frohlich_coupling": null, "electron_polaron_binding_meV": null, "electron_polaron_mass_m_e": null, "hole_frohlich_coupling": null, "hole_polaron_binding_meV": null, "hole_polaron_mass_m_e": null, "mean_longitudinal_polar_phonon_meV": null}, "ground_state": {"method": "r²SCAN", "program": "dft", "energy_above_hull_meV_per_atom": 16, "magnetic_order": "none"}, "notes_on_the_results": {"notes": ["A vibration at Γ is imaginary, at 46i cm⁻¹, so the crystal would distort. That vibration's kinetic energy is 69% O and 30% Ca. The model can't be solved with that vibration. ε∞, which doesn't depend on the vibrations, is 2.67."]}, "run_times": {"this_property": ["r²SCAN DFPT Γ-point phonons, permittivity and Born charges with their ground state (12 atoms, 60 k-points, further k-points of its own for the field's response): 13 s on 16 vCPUs (AMD EPYC).", "r²SCAN single point with band energies, 5 runs (12 atoms, 60 k-points): from 14 s (bands at 23 k-points) to 31 s (bands at 105 k-points) on 4 vCPUs (Intel Xeon), summing to 1.7 min.", "Together these used 10 vCPU-minutes."]}}